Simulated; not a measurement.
{"formula": "CsMoO3(IO3)", "space_group": "Pna2_1", "property": "Bader charges", "method": {"name": "r²SCAN, with Bader's analysis of the density", "program": "our DFT code", "known_error": "In our tests on over 100 crystals, our DFT code's and VASP's mean charges of an element differed by 0.01 e in the median, and by about 0.3 e at most, in perchlorates, where our DFT code's match a calculation with all the electrons."}, "notes": ["Sites are numbered by element in the order of the structure's list, and are given only where an element's atoms differ by 0.05 e or more.", "A Bader charge is not an oxidation state: in a salt it's usually smaller, and in an alloy it also counts how the atoms share the space.", "Our own script averages the atoms' charges, and gives any maximum of the density on a bond between two like atoms of a non-metal or metalloid to those atoms.", "The values leave out spin–orbit coupling.", "The remaining notes are on the crystal's structure and ground state.", "The gap in r²SCAN is typically 20 to 30% too narrow, by our tests."], "values": {"mean_charges_e": {"Cs": 0.92, "Mo": 2.8, "I": 2.71, "O": -1.07}, "charges_of_unlike_sites_e": {"O1": -1.11, "O2": -1.16, "O3": -0.91, "O4": -1.16, "O5": -0.92, "O6": -1.16}, "mean_basin_volumes_Å3": {"Cs": 36.0, "Mo": 9.2, "I": 15.6, "O": 15.7}}, "structure": {"cell": {"a": 7.926, "b": 10.492, "c": 7.44}, "sites": [["Cs", "4a", 0.0151, 0.1225, 0], ["Mo", "4a", 0.0063, 0.4718, 0.2302], ["I", "4a", 0.2255, 0.7393, 0.0571], ["O", "4a", 0.0569, 0.51, 0.9683], ["O", "4a", 0.0727, 0.1582, 0.5457], ["O", "4a", 0.1385, 0.6425, 0.671], ["O", "4a", 0.1399, 0.6546, 0.2544], ["O", "4a", 0.1896, 0.3862, 0.2619], ["O", "4a", 0.2165, 0.3835, 0.6767]], "relaxed_in": "r²SCAN", "starting_structure": "a measured one from the Crystallography Open Database"}, "ground_state": {"method": "r²SCAN", "program": "our DFT code", "energy_above_hull_meV_per_atom": 0, "magnetic_order": "none"}, "run_times": {"this_property": ["Our DFT code, r²SCAN single point with Bader charges (36 atoms, 72 k-points): 37 s on 16 vCPUs (AMD EPYC)."]}}